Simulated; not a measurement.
{"film": "amorphous InGaZnO₄", "defect": "an oxygen vacancy", "method": "Plane-wave PAW DFT in VASP 6.6.1, with the potentials In_d, Ga_d_GW, Zn, O and H, at 450 eV, in a periodic amorphous cell of about 72 metal atoms, made self-consistent at the one k-point (¼, ¼, ¼). Each run begins with a rough one in PBEsol, which in a charged cell gives a BRMIX warning, as it starts from neutral atoms. Every run is a single point at a structure that r²SCAN relaxed in our DFT code, in a cell that a learned potential had quenched. A defect's structure is a minimum from a search about one site. It needn't be the lowest there, nor its charge the stable one. The cell has one defect for about 100 O, and a uniform background cancels any charge. Its O are matched to the perfect film's by the least movement, which also names any vacant site, and a distance from the defect is from the nearest of that site and its H. r²SCAN and LAK are meta-GGAs, and HSE06 is a screened hybrid. A quadrupole coupling, as NMR sees it, is C_Q = eQV_zz/h, where V_zz is the largest principal value in size of the electric field gradient at the nucleus, with the atoms at rest and no spin. η is that tensor's asymmetry, from 0 to 1, and near 1 the sign of C_Q means little. Q is 2.85783 for ²H, −25.58 for ¹⁷O, 772 for ¹¹⁵In, 107 for ⁷¹Ga and 122 for ⁶⁷Zn, in mb (Pyykkö, Mol. Phys. 116, 1328, 2018), the last good to 8%. The cores are frozen, so their polarisation is left out. The atoms described are any H, any hydroxyl's O, the nearest metal to any H on metal and, where electrons are trapped, the nearby metal or pair of metals whose spheres gain most s electrons in r²SCAN. Beside an H, those must also match the metals that hold the electrons in our DFT code. If that leaves no O or no metal, the most changed one is added, which is that within 4 Å whose 1s level the defect moves most, up or down. In, Ga and Zn count as bonded to O within 2.65, 2.35 and 2.5 Å, and to H within 2.45, 2.2 and 2.25, and H to O within 1.3.", "film's_making": "The film is modelled by 8 cubic, periodic and stoichiometric cells of 168 atoms, with no surface and no hydrogen of their own. A learned potential cooled each from a melt, at 10 K/ps from 1,900 to 700 K, at no pressure. r²SCAN relaxed the cells to zero pressure, though a cube keeps a shear stress of about 1 GPa, and aged them: it put a vacancy (neutral, and +2) or a proton at each O, or a hydride beside each metal atom, relaxed, undid that and relaxed again, and kept any form that was over 0.04 eV lower with no O–O or metal–metal bond. A wider search can still find lower ones. A sputtered or ALD film isn't made so, and its structure may differ.", "known_errors": "Against PySCF's r²SCAN with all electrons in 11 small molecules, the gradients at In, Ga and Zn were on average 10 to 12% too small with the usual potentials, and 2 to 4% with semicore ones, which free the next s and p shells. With either they were about 4% too small at O, and 3% too large at H. In four cells of amorphous InGaZnO₄, semicore potentials raised In's by 10%, Ga's by 9% and Zn's by 4%. No value here is corrected for that. In five defects' cells with the usual potentials, a cutoff of 600 eV or four k-points moved an element's in r²SCAN by under 1% on average. No larger cell was tried, and no second code has repeated a film.", "lab_check": "Against seven measured couplings of Zn, Ga and O in crystalline oxides and hydroxides, r²SCAN's median miss was 20%, which misses our bar of 15%, LAK's 20% and HSE06's 18%. r²SCAN's were 20 to 26% too small at three Ga, 43% at the one Zn, and up to 17% too large at three O. With semicore potentials, which we tried afterwards, its median miss was 18%. We found none at In or H, or in a film.", "series": "Quadrupole couplings: oxygen vacancies in amorphous InGaZnO₄", "cell": {"name": "cell 1, site 162", "atoms_with_no_defect": "In24 Ga24 Zn24 O96", "side_Å": 12.93, "film's_density_g/cm³": 5.84}, "charge": "0", "metals_about_the_vacant_site_in_the_perfect_film": "In2Zn", "atoms_within_4_Å_of_the_defect_or_described_below,_by_their_numbers_in_this_cell,_xyz_in_Å": "the vacant site: 0.00 0.00 0.00; In 1: -0.61 1.29 -1.02; In 9: 0.57 -1.13 -1.22; O 121: -1.92 1.32 0.67; O 147: 0.46 2.69 0.25; O 116: -0.18 -2.81 -0.19; Zn 52: -1.92 0.15 2.16; O 107: -1.42 -1.75 2.34; O 134: 2.06 0.14 -2.54; O 161: 2.45 -2.19 -0.68; Zn 63: -0.84 2.91 1.63; O 79: -2.53 1.16 -2.15; Ga 24: -1.33 -3.16 1.15; O 104: 0.10 2.83 -2.38; O 152: 0.38 -1.95 -3.14; O 126: -0.95 1.48 3.31; O 139: 1.05 -0.62 3.62; Zn 55: 1.44 -3.61 0.47; Zn 56: -3.52 1.74 -0.30; O 93: -2.73 -1.81 -2.18", "about_this_form": ["The perfect film here is a lower form of the cell, to which the search for this defect led."], "nuclei": [{"nucleus": "¹⁷O of atom 126", "is": "the most changed O within 4 Å", "neighbours_(and_how_many_O_each_metal_has)": "Ga at 1.85 Å (4 O), Zn at 2.01 Å (4 O), Ga at 2.09 Å (5 O), Zn at 2.21 Å (5 O)", "from_the_defect_Å": 3.75, "in_the_perfect_film": "Ga at 1.80 Å (4 O), Zn at 1.99 Å (4 O), Zn at 2.04 Å (5 O)", "moved_from_there_Å": 0.46, "in_the_perfect_film_in_r²SCAN": {"C_Q_MHz": -2.92, "η": 0.41}, "C_Q_MHz": {"r²SCAN": -4.37, "LAK": -4.23, "HSE06": -4.51}, "η": {"r²SCAN": 0.63, "LAK": 0.64, "HSE06": 0.61}}, {"nucleus": "¹¹⁵In of atom 9", "is": "a metal with a share of the trapped electrons", "neighbours": "O at 2.10, 2.11, 2.23 and 2.36 Å; nearest metal In at 2.70 Å", "from_the_defect_Å": 1.76, "in_the_perfect_film": "O at 1.98, 2.05, 2.09, 2.15 and 2.27 Å; nearest metal Zn at 3.04 Å", "moved_from_there_Å": 0.3, "s_electrons_gained_in_r²SCAN": 0.12, "in_the_perfect_film_in_r²SCAN": {"C_Q_MHz": -268, "η": 0.78}, "C_Q_MHz": {"r²SCAN": -319, "LAK": -327, "HSE06": -342}, "η": {"r²SCAN": 0.83, "LAK": 0.79, "HSE06": 0.8}}, {"nucleus": "¹¹⁵In of atom 1", "is": "a metal with a share of the trapped electrons", "neighbours": "O at 2.14, 2.17, 2.18 and 2.23 Å; nearest metal In at 2.70 Å", "from_the_defect_Å": 1.75, "in_the_perfect_film": "O at 2.06, 2.09, 2.12, 2.13 and 2.14 Å; nearest metal Zn at 2.98 Å", "moved_from_there_Å": 0.39, "s_electrons_gained_in_r²SCAN": 0.08, "in_the_perfect_film_in_r²SCAN": {"C_Q_MHz": 242, "η": 0.49}, "C_Q_MHz": {"r²SCAN": -153, "LAK": -163, "HSE06": -168}, "η": {"r²SCAN": 0.51, "LAK": 0.47, "HSE06": 0.49}}], "other_atoms_within_4_Å": {"columns": "the atom (and its neighbours), its distance from the defect in Å, C_Q in MHz in the perfect film in r²SCAN, the same here in r²SCAN, LAK and HSE06, and η here in r²SCAN", "rows": ["O 121 (InZn3) 2.42 1.99 -2.54 -2.46 -2.63 0.98", "O 147 (InGaZn) 2.74 -4.13 -3.53 -3.28 -3.66 0.73", "O 116 (InGaZn) 2.82 3.86 3.97 3.69 4.15 0.75", "Zn 52 (4 O) 2.89 22.4 -18.3 -18.5 -19.2 0.42", "O 107 (Ga2Zn) 3.25 5.46 6.12 5.69 6.30 0.44", "O 134 (In2GaZn) 3.27 -2.84 -3.40 -3.31 -3.53 0.27", "O 161 (In2GaZn) 3.36 2.43 2.44 2.38 2.54 0.76", "Zn 63 (5 O) 3.44 22.7 34.3 35.0 34.8 0.73", "O 79 (In3Zn) 3.51 1.69 1.11 0.95 1.27 0.40", "Ga 24 (4 O) 3.62 14.8 16.1 16.0 16.6 0.27", "O 104 (In2GaZn) 3.70 1.63 -1.27 -1.09 -1.39 0.49", "O 152 (In2Ga) 3.72 4.04 4.19 3.81 4.44 0.28", "O 139 (Ga3) 3.82 5.76 5.84 5.40 6.07 0.55", "Zn 55 (4 O) 3.92 31.6 27.6 27.9 28.1 0.45", "Zn 56 (5 O) 3.94 22.0 -18.4 -18.7 -19.1 0.77", "O 93 (In2Ga) 3.94 5.21 5.27 4.94 5.52 0.39"]}, "run_times": ["r²SCAN ground state, with core levels and field gradients, in VASP, 2 runs (167 to 168 atoms): 532 to 663 s each on 16 vCPUs (Intel Xeon).", "LAK ground state, with core levels and field gradients, in VASP (167 atoms): 586 s on 16 vCPUs (Intel Xeon).", "HSE06 ground state, with core levels and field gradients, in VASP (167 atoms): 3,343 s on 16 vCPUs (AMD EPYC)."]}